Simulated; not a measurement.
{"formula": "KPbYCl6", "space_group": "P-31c", "property": "refractive index and optical absorption", "method": {"name": "r²SCAN with spin–orbit coupling, by independent particles, with the shift that would give HSE06's gap without the coupling, and without excitons, local fields or phonons", "program": "dft", "known_error": "In our tests it missed 15 measured gaps of compounds of Tl, Pb or Bi by 0.4 eV on average, mostly too low, and eight refractive indices were 4% too high."}, "notes": ["Each transition is smeared by 0.1 eV, which limits how well an onset is placed.", "In our tests on five halides of Tl or Pb, HSE06's gap with the coupling was 0.4 to 1.0 eV narrower than the measured one.", "The remaining notes are on the crystal's structure and ground state.", "The gap of a halide in r²SCAN+rVV10 is typically 25 to 35% too narrow, by our tests.", "With spin–orbit coupling a gap in r²SCAN+rVV10 is usually too narrow, so it needn't be nearer the real one than the gap without."], "structure": {"cell": {"a": 7.247, "c": 12.547}, "sites": [["K", "2b", 0, 0, 0], ["Pb", "2c", "1/3", "2/3", 0.25], ["Y", "2d", "2/3", "1/3", 0.25], ["Cl", "12i", 0.0256, 0.3758, 0.63]], "relaxed_in": "r²SCAN+rVV10", "starting_structure": "a calculated one from the Alexandria database"}, "values": {"refractive_index_at_long_wavelengths": 1.78, "electronic_permittivity": 3.16, "refractive_index_at_589_nm": 1.82, "refractive_index_at_589_nm_by_polarisation": {"across c": 1.84, "along c": 1.78}, "birefringence_at_long_wavelengths": 0.057, "birefringence_at_589_nm": 0.065, "abbe_number": 25, "onset_of_direct_absorption_at_1_per_μm_eV": 4.81, "onset_above_band_gap_eV": 0.04, "onset_of_direct_absorption_at_10_per_μm_eV": 4.81, "direct_absorption_at_589_nm_per_μm": 0, "efficiency_of_an_ideal_solar_cell_0.5_μm_thick_by_direct_absorption_percent": 0.0}, "ground_state": {"method": "r²SCAN+rVV10", "program": "dft", "energy_above_hull_meV_per_atom": 44, "magnetic_order": "none"}, "notes_on_the_results": {"notes": ["Every transition is moved up by 0.59 eV, which without the coupling would make the least direct gap 5.69 eV, as in HSE06. The coupling narrows r²SCAN's least direct gap by 0.88 eV, to 4.22 eV, which the shift makes 4.81 eV. It narrows r²SCAN's band gap by 0.81 eV, and the same change turns the 5.57 eV in HSE06 into 4.77 eV.", "Up to 12 eV, the mean ε₂, smoothed by 0.1 eV, has 5 peaks, of which the lowest in energy and the most prominent are 3.5 at 4.9 eV, 4.3 at 6.0 eV, 4.4 at 7.4 eV and 3.3 at 9.2 eV.", "Without the coupling, by the same functional and shift, absorption would reach 1 per μm at 5.69 eV, which is 0.12 eV above its band gap of 5.57 eV; the index at 589 nm would be 1.80; the Abbe number would be 28.8; a film's efficiency would be 0.0%."]}, "run_times": {"this_property": ["r²SCAN single point, 2 runs (18 atoms): 18 s (32 k-points) and 27 s (75 k-points) on 4 vCPUs (Intel Xeon).", "r²SCAN single point with band energies, 3 runs (18 atoms, 32 k-points): from 8 s (bands at 21 k-points) to 10 s (bands at 27 k-points) on 16 vCPUs (Intel Xeon), summing to 28 s.", "HSE06 single point with band energies (18 atoms, 12 k-points, bands at 5 k-points): 41 s on 16 vCPUs (Intel Xeon).", "r²SCAN+SOC single point with band energies (18 atoms, 32 k-points, with a search for the band edges over many further k-points): 24 s on 16 vCPUs (Intel Xeon).", "r²SCAN+SOC single point with independent-particle optics (18 atoms, 48 k-points, 1,296-point k-mesh for the optics, 370 bands): 15 min on 16 vCPUs (Intel Xeon).", "r²SCAN single point with independent-particle optics (18 atoms, 48 k-points, 1,296-point k-mesh for the optics, 185 bands): 70 s on 16 vCPUs (Intel Xeon).", "r²SCAN single point with independent-particle optics (18 atoms, 48 k-points, 185 bands, k·p interpolation between the k-points): 2.9 min on 4 vCPUs (Intel Xeon).", "Together these used 4.9 vCPU-hours."]}}